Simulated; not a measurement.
{"formula": "Ta4Nb2Sn3C3", "space_group": "C2/c", "property": "Bader charges", "method": {"name": "r²SCAN, with Bader's analysis of the density", "program": "our DFT code", "known_error": "In our tests on over 100 crystals, our DFT code's and VASP's mean charges of an element differed by 0.01 e in the median, and by about 0.3 e at most, in perchlorates, where our DFT code's match a calculation with all the electrons."}, "notes": ["A Bader charge is not an oxidation state: in a salt it's usually smaller, and in an alloy it also counts how the atoms share the space.", "Our own script averages the atoms' charges, and gives any maximum of the density on a bond between two like atoms of a non-metal or metalloid to those atoms.", "Electrons between the atoms, as in an electride, count as an atom's unless the density has a maximum there.", "The values leave out spin–orbit coupling.", "The remaining notes are on the crystal's structure and ground state.", "r²SCAN puts grey tin, the reference for Sn, about 0.1 eV per atom too far below white tin, the metal (against the real difference in Mehl et al., arXiv:2010.07168). So a metal's formation energy can be about 0.1 eV too high for each Sn atom, as our fit to measured intermetallics also finds, with a wide scatter. That changes its energy above the hull only where elemental Sn is a competing phase."], "structure": {"cell": {"a": 9.776, "b": 5.646, "c": 14.08, "beta": 103.37}, "sites": [["Ta", "8f", 0.1105, 0.088, 0.0819], ["Ta", "8f", 0.2251, 0.0809, 0.418], ["Nb", "8f", 0.0529, 0.4191, 0.9162], ["Sn", "4e", 0, 0.9181, 0.25], ["Sn", "8f", 0.1677, 0.4158, 0.2509], ["C", "4c", 0.25, 0.25, 0], ["C", "8f", 0.0856, 0.2436, 0.5]], "relaxed_in": "r²SCAN", "starting_structure": "a calculated one from the Open Quantum Materials Database"}, "values": {"mean_charges_e": {"Ta": 1.38, "Nb": 1.24, "Sn": -0.68, "C": -1.99}, "mean_basin_volumes_Å3": {"Ta": 13.9, "Nb": 13.8, "Sn": 23.7, "C": 11.5}}, "ground_state": {"method": "r²SCAN", "program": "our DFT code", "energy_above_hull_meV_per_atom": 90, "magnetic_order": "none"}, "run_times": {"this_property": ["Our DFT code, r²SCAN single point with Bader charges (24 atoms, 243 k-points): 44 s on 16 vCPUs (Intel Xeon)."]}}